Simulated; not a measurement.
{"formula": "In4GeS4", "space_group": "Pa-3", "property": "lattice thermal conductivity", "of": {"temperature_K": 300}, "method": {"name": "the phonons' Boltzmann equation with three-phonon, four-phonon and isotope scattering, and wave-like tunnelling between branches, on forces from r²SCAN", "program": "The DFT code, phono3py 4.13 and FourPhonon 1.3, with our own scripts for the force constants", "known_error": "In our test of r²SCAN near 300 K on 44 crystals that are bonded in three dimensions, it lay typically 13% above single crystals' measured values and 50% above polycrystals', and one in ten was off by a factor of 2."}, "notes": ["The conductivity is a mean over directions, for the perfect lattice as it is at 0 K, whether or not that survives to this temperature.", "The force constants were fitted to the forces in 20 randomly displaced supercells, with Born charges found by perturbation theory with r²SCAN.", "The strongest bonds set the cubic forces' share, which says little of a loosely held atom.", "The carriers' medians are weighted by the heat that each mode carries, and that of the free path needn't be the product of the other two. These medians follow whichever modes still carry the heat, so more scattering can raise them.", "Branches are counted from the lowest at each wavevector.", "The phonons' mesh has 125 wavevectors, and a listed mode's share of the heat is that of all its equivalent wavevectors together. The modes nearest Γ also stand for the longer waves that the mesh misses, so their shares, and those of the lowest frequencies, depend on the mesh.", "Tunnelling between branches is in the conductivity, and is left out of the shares of the heat and of the medians.", "An element's sites are numbered in the order in which the structure lists them.", "Wavevectors q are in the reciprocal axes of the conventional cell.", "The remaining notes are on the crystal's structure and ground state.", "The gap in r²SCAN is typically 20 to 30% too narrow, by our tests."], "structure": {"cell": {"a": 12.304}, "sites": [["In", "8c", 0.2237, 0.2237, 0.2237], ["In", "24d", 0.0355, 0.5603, 0.7256], ["Ge", "8c", 0.1009, 0.1009, 0.1009], ["S", "8c", 0.4234, 0.4234, 0.4234], ["S", "24d", 0.0771, 0.7464, 0.1691]], "relaxed_in": "r²SCAN", "starting_structure": "a measured one from the Crystallography Open Database"}, "values": {"conductivity_W_per_m_K": 4.2, "isotopically_pure_conductivity_W_per_m_K": 4.2, "conductivity_in_100_nm_grains_W_per_m_K": 1.5, "frequency_below_which_heat_is_carried_in_100_nm_grains_cm-1": {"50%": 33, "90%": 77}, "percent_of_heat_by_the_lowest_three_branches_in_100_nm_grains": 55, "lattice_thermal_diffusivity_mm2_per_s": 2.8, "isochoric_heat_capacity_MJ_per_m3_K": 1.48, "heat_carriers": {"median_free_path_nm": 260, "median_speed_km_per_s": 2.0, "median_lifetime_ps": 96, "percent_of_heat_capacity_that_carries_half_the_heat": 0.28}, "frequency_below_which_heat_is_carried_cm-1": {"50%": 23, "90%": 44}, "percent_of_heat_by_frequency_cm-1": {"0 to 20": 47, "20 to 30": 26, "30 to 40": 12, "40 to 50": 6, "50 to 60": 2, "60 to 70": 1, "over 70": 5}, "percent_of_heat_by_branch": {"1": 29, "2": 31, "3": 22, "4": 3, "5": 3, "6": 1, "7 to 216": 11}, "modes_that_carry_the_most_heat": [{"branch": 2, "at": "q = (1/5, 0, 0)", "equivalent_wavevectors": 6, "frequency_cm-1": 12, "speed_km_per_s": 2.2, "lifetime_ps": 410, "percent_of_heat": 10.0}, {"branch": 1, "at": "q = (1/5, 0, 0)", "equivalent_wavevectors": 6, "frequency_cm-1": 12, "speed_km_per_s": 2.2, "lifetime_ps": 410, "percent_of_heat": 10.0}, {"branch": 2, "at": "q = (1/5, 1/5, 0)", "equivalent_wavevectors": 12, "frequency_cm-1": 17, "speed_km_per_s": 2.1, "lifetime_ps": 240, "percent_of_heat": 9.1}, {"branch": 3, "at": "q = (1/5, 0, 0)", "equivalent_wavevectors": 6, "frequency_cm-1": 18, "speed_km_per_s": 3.2, "lifetime_ps": 160, "percent_of_heat": 8.1}, {"branch": 3, "at": "q = (1/5, 1/5, 0)", "equivalent_wavevectors": 12, "frequency_cm-1": 27, "speed_km_per_s": 3.3, "lifetime_ps": 84, "percent_of_heat": 7.6}, {"branch": 1, "at": "q = (1/5, 1/5, 0)", "equivalent_wavevectors": 12, "frequency_cm-1": 13, "speed_km_per_s": 1.7, "lifetime_ps": 210, "percent_of_heat": 5.3}, {"branch": 3, "at": "q = (1/5, 1/5, 1/5)", "equivalent_wavevectors": 8, "frequency_cm-1": 33, "speed_km_per_s": 3.0, "lifetime_ps": 60, "percent_of_heat": 2.8}, {"branch": 1, "at": "q = (2/5, 1/5, 1/5)", "equivalent_wavevectors": 24, "frequency_cm-1": 25, "speed_km_per_s": 1.7, "lifetime_ps": 68, "percent_of_heat": 2.6}], "heat_capacity_weighted_anharmonic_linewidth_percent_of_frequency": 1.1, "cubic_forces_at_classical_thermal_displacements_percent_of_harmonic": 19, "four_phonon_percent_of_heat_carrying_phonons_scattering": 6, "tunnelling_percent_of_conductivity": 5}, "ground_state": {"method": "r²SCAN", "program": "dft", "energy_above_hull_meV_per_atom": 0, "magnetic_order": "none"}, "notes_on_the_results": {"notes": ["The conductivity would be 6% higher without four-phonon scattering, and unchanged in the relaxation-time approximation.", "Our own correction for the longest sound waves, which phono3py's mesh samples poorly, gives 20% of the conductivity.", "The grains' walls are taken to scatter every phonon. The conductivity in grains includes 0.19 W/(m K) of tunnelling, which was calculated again with the walls' scattering added to the modes' widths.", "Tunnelling isn't calculated again for the mean values without four-phonon scattering and with one isotope of each element, but is held at 0.20 W/(m K).", "By the fitted force constants, the lowest optical mode at Γ is 45 cm⁻¹, with 72% of its kinetic energy on In (49% on In2 and 24% on In1), 14% on S (13% on S2) and 14% on Ge; and the lowest mode of the waves that double the cell, at X, is 29 cm⁻¹, moving the atoms mostly across the wavevector, with 71% of its kinetic energy on In (53% on In2 and 18% on In1), 18% on S (14% on S2) and 11% on Ge. Under 40 cm⁻¹ the fit can be off by tens of cm⁻¹, and can hide a weak instability. A mode can be low because its atoms are heavy, so these shares needn't show which atom is held most loosely.", "A separate calculation of its harmonic spectrum, by frozen waves, found no imaginary mode at its own wavevectors."]}, "run_times": {"this_property": ["Drawing of randomly displaced supercells: 4 s on 4 vCPUs (Intel Xeon).", "r²SCAN single point, 24 runs: from 28 s (216 atoms, 1 k-point) to 6.1 min (360 atoms, 4 k-points) on 16 vCPUs (AMD EPYC), summing to 48 min.", "r²SCAN DFPT permittivity and Born charges with their ground state (72 atoms, 3×3×3 k-mesh, further k-points of its own for the field's response): 3.1 min on 16 vCPUs (AMD EPYC).", "phono3py and FourPhonon, phonon Boltzmann transport with three-phonon scattering and randomly sampled four-phonon processes, after a fit of force constants to given forces (72 atoms, 125 three-phonon q-points): 8.3 min on 32 vCPUs (Intel Xeon).", "Together these used 18 vCPU-hours."]}}